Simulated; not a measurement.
{"formula": "La2Zn2Si3", "space_group": "Cmcm", "property": "electric field gradients and quadrupole couplings", "method": {"name": "r²SCAN", "program": "dft", "known_error": "In our tests on 74 crystals, 83 quadrupole couplings of various elements lay typically 10% from the measured ones, and within 25% four times in five, though small ones can be far off."}, "notes": ["The gradients are for atoms at rest. Vzz is the tensor's principal value of largest size. A coupling is the size of eQVzz/h, for the isotope's tabulated quadrupole moment Q (Stone, IAEA, INDC(NDS)-0833, 2021). A site's number counts its element's sites in the structure's order."], "caution": "Some of these results are doubtful; see the notes after them.", "structure": {"cell": {"a": 4.383, "b": 18.91, "c": 6.95}, "sites": [["La", "4c", 0, 0.0486, 0.25], ["La", "4c", 0, 0.8373, 0.25], ["Zn", "8f", 0, 0.3251, 0.5694], ["Si", "4c", 0, 0.2146, 0.25], ["Si", "8f", 0, 0.4428, 0.0792]], "relaxed_in": "r²SCAN", "starting_structure": "a calculated one from the Alexandria database"}, "values": {"sites": {"La1": {"Vzz_1e21_V_per_m2": -2.91, "asymmetry": 0.56, "Vzz_axis": "along c", "isotope": "139La", "quadrupole_coupling_size_MHz": 14.5, "highest_NQR_line_MHz": 3.0}, "La2": {"Vzz_1e21_V_per_m2": 5.03, "asymmetry": 0.95, "Vzz_axis": "along c", "isotope": "139La", "quadrupole_coupling_size_MHz": 25.0, "highest_NQR_line_MHz": 4.84}, "Zn": {"Vzz_1e21_V_per_m2": 2.11, "asymmetry": 0.78, "isotope": "67Zn", "quadrupole_coupling_size_MHz": 6.22, "highest_NQR_line_MHz": 1.7}, "Si1": {"Vzz_1e21_V_per_m2": -2.24, "asymmetry": 0.0}, "Si2": {"Vzz_1e21_V_per_m2": -3.15, "asymmetry": 0.3}}}, "ground_state": {"method": "r²SCAN", "program": "dft", "energy_above_hull_meV_per_atom": 104, "magnetic_order": "none"}, "notes_on_the_results": {"notes": ["At Zn, Si1 and Si2, a coarser mesh of k-points may change the gradient by up to a quarter, or by 0.04 × 10²¹ V/m² where it is small.", "Where the asymmetry is near 1, Vzz's sign and axis say little."]}, "run_times": {"this_property": ["r²SCAN single point with electric field gradients, 2 runs (14 atoms): 10 s (756 k-points) and 10 s (360 k-points) on 16 vCPUs (AMD EPYC)."]}}